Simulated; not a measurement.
{"property": "core-level binding energies and their shifts (XPS)", "surface": "bare β-Si₃N₄(0001)", "species": "Pt(MeCp)Me3 (trimethyl(methylcyclopentadienyl)platinum), adsorbed whole. 1 of its C is bonded to 1 Si of the surface; its Pt is bonded to 1 N of the surface. Within the adsorbate 2 Pt–C bonds opened.", "structure_from": "r²SCAN+rVV10 in our DFT code relaxed it, after a search with a learned potential. It's the lowest structure found in which the adsorbate stays whole, but the search also met a lower product of a reaction. In that functional it lies at -2.41 eV from the clean slab and the free adsorbate.", "series": ["Core levels after adsorption of Pt(MeCp)Me3 on β-Si₃N₄(0001), changing how the surface is ended"], "slab": "The slab was cut from the bulk crystal, with five atomic planes. Its lowest layers are held at the bulk's places, and their cut bonds are capped with H. Its top was annealed with the learned potential PET-MAD-S 1.6, and r²SCAN+rVV10 then chose among several forms. Here its cell has 45 Si, 60 N, 34 H, Pt and 9 C in all, on 1.50 nm², which makes 0.67 of the added species per nm². This is the cleaved face, whose threefold Si and twofold N atoms have states in the gap. The crystal's own narrow channels run straight through the slab, to its held back. The clean face is metastable, as a rearranged form of a slab of 123 atoms lies about 1.5 eV lower in r²SCAN+rVV10.", "definition": "A binding energy is the energy that takes one electron out of that atom's core shell, with the other electrons relaxed and the nuclei held, as in the main line of an X-ray photoelectron spectrum (XPS). It counts from the clean face's vacuum level, with the substrate's own lines held where they are on the clean face, as spectra are aligned in practice. A measured spectrum counts from the sample's Fermi level, and so lies several eV lower, so it's the distances between the lines here, the substrate's included, that compare with one. A shift is this line less the other, so that a positive one is a higher binding energy. Its initial-state part is the change in the depth of the shell's Kohn–Sham level without a hole, and its final-state part is the rest, which is negative where the hole is better screened. Satellites, multiplets and vibrations are left out.", "method": "Plane-wave PAW DFT in VASP 6.6.1, in r²SCAN, HSE06 and PBEsol, all on that one structure, with a cutoff of 450 eV, real-space projectors, Gaussian smearing of 0.05 eV, the Γ point, and the Coulomb kernel cut off across the vacuum. The PAW files are Si_GW, N_GW, H, Pt and C. Each energy is the difference of two self-consistent total energies, with and without the hole (ΔSCF). The hole is spherical and has no spin, and the rest of the core is frozen. The runs have no spin. The electron leaves the slab. Our own classical correction turns the thin slab, with a hole in every cell, into a thick solid with one hole. It treats the hole as a charge in a layered dielectric (after Komsa and Pasquarello, Phys. Rev. Lett. 110, 095505, 2013), whose permittivity is the slab's own answer to a field in r²SCAN. With a hole the bands' fillings are held, with few or no empty bands, so VASP's warnings of too few bands and of their order are expected. The energy is minimised until a step gains under 3 meV, or for at most 16 steps (twice, if those still gain over 30), in PBEsol from the ground state's orbitals, and then in each other functional from the last one's. That aims at the state which grows out of the ground state, though where the hole pulls an empty level down, electrons can drift into it. Charges are Bader's, from critic2, and count the hole's own. They're only a rough guide to a shift, since a hole makes its atom's basin swell, and the border between two atoms of one element moves easily. So a species' gain of Bader electrons overstates what the hole draws from the slab, most of all where its atom is bonded to the surface. A bond here is a distance within about 0.4 Å of the sum of two covalent radii.", "scale": "The calculation gives only differences, so each functional is made to match one measured line of each element, which no shift depends on: Pt 4f7/2 at 71.07 eV from the Fermi level in platinum (as given by NIST Technical Note 1289), with HSE06 made to match r²SCAN on Pt(MeCp)Me3 gas instead; C 1s at 290.84 eV in CH4 gas (as given by Wang and Chong, 2025); Si 2p3/2 at 107.1 eV in SiH4 gas (our estimate from the 107.3 eV that Ozaki et al., 2016 give for Si 2p, which we take for the doublet's centre); N 1s at 405.52 eV in NH3 gas (as given by Jana and Herbert, 2023). ", "known_errors": "Our lab check was on OH, water and small molecules on oxides, half of them on TiO₂. r²SCAN missed 14 measured shifts between two lines of one element in one sample by 0.30 eV on average, or 11% of their mean size (HSE06 by 0.31 eV and PBEsol by 0.29 eV), and by 1.1 at most, and had the right sign in 14 of the 14 of 0.2 eV or more. It missed 4 distances between lines of unlike elements by 0.34 eV on average, or 0.16% (HSE06 by 0.26 eV and PBEsol by 0.53 eV), and by 0.5 at most. That met our own marks. It had no case like this one, with such a species on this sort of substrate, so these values' errors may be larger. A transition metal's own line in a compound is less sure: r²SCAN missed 6 measured shifts of Ti, Cr, Fe and Co between gases by 0.45 eV on average, or 18% (HSE06 by 0.30 eV). The scale of Pt is set in a metallic crystal, and carries over to other materials less well. On such scales r²SCAN's binding energies of gases were off from measurements by -0.1 to +0.1 eV for Sn, -1.2 to -0.3 eV for Ti, -1.1 to -0.3 eV for Cr, +0.3 to +0.4 eV for Fe and +0.2 to +0.9 eV for Co (at most 0.3%), and no other element was tested. A distance between such a line and another element's has that error too, and shifts between like compounds should be surer. On the molecules by which we chose the PAW files, r²SCAN's shifts differed on average from those of all-electron PySCF, whose whole core relaxes, by 0.03 eV for Pt (2%; 3 molecules; 0.05 eV in the final-state part alone), 0.05 eV for C (1%; 10 molecules; 0.03 eV in the final-state part alone), 0.18 eV for Si (7%; 6 molecules; 0.11 eV in the final-state part alone) and 0.04 eV for N (1%; 8 molecules; 0.02 eV in the final-state part alone). In tests on a few insulators and semiconductors, a line moved by 0.03 eV on average and 0.16 at most with the holes twice as far apart, at the same coverage (21 holes, in PBEsol); by 0.03 eV on average and 0.10 at most with a thicker slab (9 holes, in PBEsol); by 0.01 eV on average and 0.08 at most with a finer k-mesh (15 holes, in PBEsol); by 0.03 eV on average and 0.13 at most with a cutoff of 600 eV and exact projectors (9 holes, in r²SCAN). Between our thin slabs of one compound, the distance of the substrate's own lines from each other varies by up to about 0.4 eV (0.7 in SrTiO₃). No shift of a surface species from a free molecule was checked against measurements, and such a one also has the error of the face's vacuum level. The lines are for this coverage, and include the field of the species in the other cells. In three PBEsol tests outside metals, a quarter of the coverage moved a line by 0.14 to 0.37 eV, or 14 to 27% of the species' change to the vacuum level. A line also depends on its structure: bonds 0.02 Å shorter moved one molecule's Hf 4f by 0.22 eV.", "doubts_on_the_structure": ["It counts as whole, but has 3 Pt–C bonds stretched by over 18%, and so has gone part of the way to a reaction."], "substrate": {"about": "Its own lines are of a hole on one atom near the clean slab's middle, which is only 3 Å under its outermost atoms, moved by their initial-state shifts to the mean of that element's atoms there.", "binding_energy_eV": {"Si 2p3/2": {"r²SCAN": 106.81, "HSE06": 106.81, "PBEsol": 106.73}, "N 1s": {"r²SCAN": 402.64, "HSE06": 402.66, "PBEsol": 402.81}}, "standard_deviation_of_those_atoms'_levels_in_r²SCAN_eV": {"Si": 0.15, "N": 0.25}, "electronic_permittivity_in_the_slab's_middle_in_r²SCAN": 4.3, "change_of_the_vacuum_level_from_the_clean_face's_in_r²SCAN_eV": -1.25}, "lines": [{"line": "Pt 4f7/2", "atom": "Pt1", "which_is": "Pt in Pt(MeCp)Me3, bonded to 5 C, and to N of the surface", "atoms_like_it_with_itself": 1, "bond_lengths_ang": {"C": [1.99, 2.03, 2.07, 2.41, 2.51], "surface N": [2.3]}, "height_over_the_clean_face's_outermost_heavy_atom_ang": 2.1, "binding_energy_eV": {"r²SCAN": 79.63, "HSE06": 79.68, "PBEsol": 79.25}, "shifts": [{"from": "free Pt(MeCp)Me3's Pt bonded to 8 C", "eV": {"r²SCAN": 0.63, "HSE06": 0.68, "PBEsol": 0.55}, "initial-state_part_in_r²SCAN_eV": 1.85, "final-state_part_in_r²SCAN_eV": -1.22}], "in_r²SCAN": {"bader_charge_without_and_with_the_hole_e": [0.59, 0.55], "species'_gain_of_bader_electrons_with_the_hole": 0.31, "correction_for_the_hole's_images_already_included_eV": 2.22}}, {"line": "C 1s", "atom": "C2", "which_is": "C in Pt(MeCp)Me3, bonded to H and 2 C, and to Si of the surface", "atoms_like_it_with_itself": 1, "bond_lengths_ang": {"H": [1.1], "C": [1.49, 1.49], "surface Si": [1.89]}, "height_over_the_clean_face's_outermost_heavy_atom_ang": 1.4, "binding_energy_eV": {"r²SCAN": 289.82, "HSE06": 289.89, "PBEsol": 289.93}, "shifts": [{"from": "free Pt(MeCp)Me3's C bonded to H, 2 C and Pt (the one at 290.27 eV in r²SCAN, 1.41, 1.43 and 2.33 Å from its heavy neighbours)", "eV": {"r²SCAN": -0.44, "HSE06": -0.47, "PBEsol": -0.45}, "initial-state_part_in_r²SCAN_eV": 0.37, "final-state_part_in_r²SCAN_eV": -0.81}], "in_r²SCAN": {"bader_charge_without_and_with_the_hole_e": [-0.6, -1.42], "species'_gain_of_bader_electrons_with_the_hole": 0.23, "correction_for_the_hole's_images_already_included_eV": 2.2}}, {"line": "C 1s", "atom": "C3", "which_is": "C in Pt(MeCp)Me3, bonded to 3 H and Pt", "atoms_like_it_with_itself": 2, "bond_lengths_ang": {"H": [1.08, 1.09, 1.09], "Pt": [2.03]}, "height_over_the_clean_face's_outermost_heavy_atom_ang": 1.8, "binding_energy_eV": {"r²SCAN": 289.34, "HSE06": 289.36, "PBEsol": 289.39}, "shifts": [{"from": "free Pt(MeCp)Me3's C bonded to 3 H and Pt", "eV": {"r²SCAN": 0.04, "HSE06": 0.05, "PBEsol": -0.01}, "initial-state_part_in_r²SCAN_eV": 1.25, "final-state_part_in_r²SCAN_eV": -1.21}], "in_r²SCAN": {"bader_charge_without_and_with_the_hole_e": [-0.11, -1.05], "species'_gain_of_bader_electrons_with_the_hole": 0.16, "range_of_the_like_atoms'_initial-state_shifts_from_this_one_eV": [0.0, 0.36], "correction_for_the_hole's_images_already_included_eV": 2.22}}, {"line": "C 1s", "atom": "C4", "which_is": "C in Pt(MeCp)Me3, bonded to 3 H and Pt", "atoms_like_it_with_itself": 1, "bond_lengths_ang": {"H": [1.09, 1.11, 1.11], "Pt": [1.99]}, "height_over_the_clean_face's_outermost_heavy_atom_ang": 1.6, "binding_energy_eV": {"r²SCAN": 290.92, "HSE06": 290.98, "PBEsol": 290.92}, "shifts": [{"from": "free Pt(MeCp)Me3's C bonded to 3 H and Pt", "eV": {"r²SCAN": 1.67, "HSE06": 1.71, "PBEsol": 1.56}, "initial-state_part_in_r²SCAN_eV": 3.04, "final-state_part_in_r²SCAN_eV": -1.37}], "in_r²SCAN": {"bader_charge_without_and_with_the_hole_e": [-0.29, -1.14], "species'_gain_of_bader_electrons_with_the_hole": 0.21, "correction_for_the_hole's_images_already_included_eV": 2.18}}, {"line": "C 1s", "atom": "C5", "which_is": "C in Pt(MeCp)Me3, bonded to H, 2 C and Pt", "atoms_like_it_with_itself": 2, "bond_lengths_ang": {"H": [1.08], "C": [1.37, 1.49], "Pt": [2.51]}, "height_over_the_clean_face's_outermost_heavy_atom_ang": 2.0, "binding_energy_eV": {"r²SCAN": 290.14, "HSE06": 290.29, "PBEsol": 290.22}, "shifts": [{"from": "free Pt(MeCp)Me3's C bonded to H, 2 C and Pt (the one at 290.20 eV in r²SCAN, 1.41, 1.43 and 2.33 Å from its heavy neighbours)", "eV": {"r²SCAN": -0.06, "HSE06": 0.0, "PBEsol": -0.1}, "initial-state_part_in_r²SCAN_eV": 1.22, "final-state_part_in_r²SCAN_eV": -1.28}], "in_r²SCAN": {"bader_charge_without_and_with_the_hole_e": [-0.02, -1.19], "species'_gain_of_bader_electrons_with_the_hole": 0.2, "range_of_the_like_atoms'_initial-state_shifts_from_this_one_eV": [0.0, 0.12], "correction_for_the_hole's_images_already_included_eV": 2.24}}, {"line": "C 1s", "atom": "C6", "which_is": "C in Pt(MeCp)Me3, bonded to H and 2 C", "atoms_like_it_with_itself": 1, "bond_lengths_ang": {"H": [1.08], "C": [1.36, 1.49]}, "height_over_the_clean_face's_outermost_heavy_atom_ang": 2.5, "binding_energy_eV": {"r²SCAN": 289.98, "HSE06": 290.08, "PBEsol": 290.06}, "shifts": [{"from": "free Pt(MeCp)Me3's C bonded to H, 2 C and Pt (the one at 289.97 eV in r²SCAN, 1.43, 1.43 and 2.33 Å from its heavy neighbours)", "eV": {"r²SCAN": 0.01, "HSE06": 0.02, "PBEsol": -0.04}, "initial-state_part_in_r²SCAN_eV": 1.24, "final-state_part_in_r²SCAN_eV": -1.23}], "in_r²SCAN": {"bader_charge_without_and_with_the_hole_e": [-0.06, -1.21], "species'_gain_of_bader_electrons_with_the_hole": 0.19, "correction_for_the_hole's_images_already_included_eV": 2.3}}, {"line": "C 1s", "atom": "C7", "which_is": "C in Pt(MeCp)Me3, bonded to 3 C", "atoms_like_it_with_itself": 1, "bond_lengths_ang": {"C": [1.36, 1.47, 1.49]}, "height_over_the_clean_face's_outermost_heavy_atom_ang": 3.6, "binding_energy_eV": {"r²SCAN": 290.61, "HSE06": 290.71, "PBEsol": 290.69}, "shifts": [{"from": "free Pt(MeCp)Me3's C bonded to 3 C and Pt", "eV": {"r²SCAN": 0.08, "HSE06": 0.07, "PBEsol": 0.01}, "initial-state_part_in_r²SCAN_eV": 1.01, "final-state_part_in_r²SCAN_eV": -0.93}], "in_r²SCAN": {"bader_charge_without_and_with_the_hole_e": [-0.07, -1.21], "species'_gain_of_bader_electrons_with_the_hole": 0.2, "correction_for_the_hole's_images_already_included_eV": 2.33}}, {"line": "C 1s", "atom": "C8", "which_is": "C in Pt(MeCp)Me3, bonded to 3 H and C", "atoms_like_it_with_itself": 1, "bond_lengths_ang": {"H": [1.09, 1.09, 1.09], "C": [1.49]}, "height_over_the_clean_face's_outermost_heavy_atom_ang": 5.0, "binding_energy_eV": {"r²SCAN": 291.16, "HSE06": 291.18, "PBEsol": 291.12}, "shifts": [{"from": "free Pt(MeCp)Me3's C bonded to 3 H and C", "eV": {"r²SCAN": 0.35, "HSE06": 0.36, "PBEsol": 0.32}, "initial-state_part_in_r²SCAN_eV": 1.18, "final-state_part_in_r²SCAN_eV": -0.83}], "in_r²SCAN": {"bader_charge_without_and_with_the_hole_e": [0.03, -1.11], "species'_gain_of_bader_electrons_with_the_hole": 0.17, "correction_for_the_hole's_images_already_included_eV": 2.58}}, {"line": "Si 2p3/2", "atom": "Si9", "which_is": "surface Si bonded to 3 N, and to C of the species", "atoms_like_it_with_itself": 1, "bond_lengths_ang": {"N": [1.68, 1.75, 1.81], "species C": [1.89]}, "height_over_the_clean_face's_outermost_heavy_atom_ang": -0.2, "binding_energy_eV": {"r²SCAN": 106.49, "HSE06": 106.51, "PBEsol": 106.45}, "shifts": [{"from": "the substrate's own line", "eV": {"r²SCAN": -0.32, "HSE06": -0.3, "PBEsol": -0.28}, "initial-state_part_in_r²SCAN_eV": -0.15, "final-state_part_in_r²SCAN_eV": -0.17}], "in_r²SCAN": {"bader_charge_without_and_with_the_hole_e": [2.99, 2.64], "correction_for_the_hole's_images_already_included_eV": 2.05}}, {"line": "N 1s", "atom": "N10", "which_is": "surface N bonded to 2 Si, and to Pt of the species", "atoms_like_it_with_itself": 1, "bond_lengths_ang": {"Si": [1.68, 1.71], "species Pt": [2.3]}, "height_over_the_clean_face's_outermost_heavy_atom_ang": -0.1, "binding_energy_eV": {"r²SCAN": 401.73, "HSE06": 401.77, "PBEsol": 402.0}, "shifts": [{"from": "the substrate's own line", "eV": {"r²SCAN": -0.91, "HSE06": -0.89, "PBEsol": -0.82}, "initial-state_part_in_r²SCAN_eV": -0.47, "final-state_part_in_r²SCAN_eV": -0.44}], "in_r²SCAN": {"bader_charge_without_and_with_the_hole_e": [-2.06, -1.6], "correction_for_the_hole's_images_already_included_eV": 2.06}}], "agreement_of_the_functionals": {"shifts_whose_sign_they_agree_on": 6, "shifts_whose_sign_they_disagree_on": 0, "other_shifts_within_0.1_eV_of_zero_in_one_or_more": 4, "their_mean_span": "0.08 eV, or 17% of the shifts' mean size"}, "clean_face's_top_atoms'_binding_energies_in_r²SCAN_eV": ["N bonded to 3 Si, 0.0 Å deep: 404.16", "Si bonded to 3 N, 0.5 Å deep: 107.24", "N bonded to 2 Si, 0.2 Å deep: 401.74", "Si bonded to 4 N, 1.6 Å deep: 106.64", "N bonded to 3 Si, 1.7 Å deep: 402.12", "N bonded to 3 Si, 1.7 Å deep: 402.98"], "structure": {"about": "In Å, with z along the outward normal. The atoms with lines are numbered, and the rest of the species and the slab's nearest atoms follow.", "cell_ang": [[13.158, 0.0, 0.0], [-6.579, 11.395, 0.0], [0.0, 0.0, 23.0]], "atoms": ["Pt1 0.00 0.00 0.00", "C2 -2.27 -1.89 -0.70", "C3 2.00 -0.03 -0.32", "C4 -0.13 1.93 -0.50", "C5 -2.46 -0.52 -0.14", "C6 -1.62 -2.61 0.43", "C7 -1.52 -1.82 1.53", "C8 -1.08 -2.23 2.90", "Si9 -1.24 -1.84 -2.28", "N10 -0.26 -0.47 -2.23", "C -2.04 -0.50 1.17", "H -1.33 -3.65 0.39", "H -0.36 -1.54 3.33", "H -0.65 -3.23 2.88", "H -1.94 -2.24 3.57", "H -2.19 0.32 1.86", "H -2.94 0.28 -0.67", "H -3.23 -2.35 -0.96", "C 0.56 0.55 1.91", "H -0.28 0.79 2.56", "H 1.23 1.41 1.86", "H 1.12 -0.28 2.34", "H 0.22 2.63 0.26", "H -1.22 2.09 -0.61", "H 0.58 2.06 -1.35", "H 2.26 -1.09 -0.42", "H 2.24 0.47 -1.25", "H 2.57 0.40 0.51", "Si 0.28 0.29 -3.67", "N -2.16 -1.92 -3.76", "N -0.18 -3.31 -2.13", "Si -1.03 2.82 -2.46", "N 2.25 2.93 -2.32", "N -2.64 2.85 -2.31", "N -4.44 -0.89 -2.36", "N 2.00 0.51 -3.71", "N 3.97 -0.94 -2.33", "N -0.20 4.34 -2.11", "N -0.36 1.94 -3.76", "Si 1.47 4.31 -2.58", "N -2.62 -4.74 -2.31", "Si -1.04 -4.72 -2.58", "Si -3.89 -1.70 -3.73", "Si 3.02 -0.90 -3.72", "Si -5.14 0.52 -2.59", "Si -1.23 -1.88 -5.23", "N -0.22 -0.47 -5.20", "Si 2.69 2.09 -3.72", "Si 1.46 -3.33 -2.59", "N 1.93 -2.25 -3.81", "N -4.57 -3.29 -3.75", "N -0.20 -3.29 -5.23"]}, "run_times": ["the ground state of a slab in VASP, in PBEsol and then r²SCAN and then HSE06, with its answer to a field (149 atoms): 1,675 s on 16 vCPUs (AMD EPYC).", "a core hole of a slab in VASP, in PBEsol and then r²SCAN and then HSE06, 10 runs (149 atoms): 697 to 1,803 s each on 16 vCPUs (AMD EPYC, Intel Xeon)."]}